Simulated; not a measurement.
{"formula": "SrMg2Bi2", "space_group": "I4/mmm", "property": "orbital make-up of the electronic states", "method": {"name": "r²SCAN+rVV10, with Löwdin's projections of the states", "program": "our DFT code", "known_error": "In our tests on 61 crystals, our DFT code and VASP agreed within 0.05 eV on a centre and 1 point on a share nine times in ten, but another choice of orbitals often changes a share by 10 to 60% of itself, and typically moves a centre by 0.1 eV, or by 0.3 for an early metal's d and 0.7 for a metal's p."}, "notes": ["Our DFT code projects the states on free atoms' orbitals, made orthogonal by Löwdin's method, and our own script averages over energy, so counts and shares are approximate.", "A shell's centre is the mean energy of the middle 80% of its filled states, over all its element's atoms, and its marks are the means around their 10% and 90% points. Its count includes its share of the bonds, so a formally empty shell has one too.", "Energies are from the valence-band top, and states are counted down to −17 eV. A shell may have gaps between its marks, so its centre is a mean and needn't be a level. Weight in a distant band can pull a mark far out, and the centre too.", "The shares of the highest filled and the lowest empty state are means over any states that are degenerate with them. Those within 0.3 eV can differ, since a flatter band nearby can outweigh that state.", "The empty d shell of Sr is projected on for the shares, and not for the counts.", "The d shell of Sr is wide enough to take in part of the neighbours' states, so its weight in the filled states can be too high.", "These states are calculated without spin–orbit coupling, which would split Bi 6p, and could mix or swap the make-up of the band edges.", "The remaining notes are on the crystal's structure and ground state.", "The ground state's two gaps alone don't show whether spin–orbit coupling has inverted the bands.", "Without spin–orbit coupling, the gap in r²SCAN+rVV10 of a compound of Pb, Bi or Po can be far wider than the real one, as it is in PbTe and Bi₂Te₃.", "With spin–orbit coupling a gap in r²SCAN+rVV10 is usually too narrow, unless the bands are inverted, so it needn't be nearer the real one than the gap without."], "caution": "Some of these results are doubtful; see the notes after them.", "structure": {"cell": {"a": 4.539, "c": 14.862}, "sites": [["Sr", "2a", 0, 0, 0], ["Mg", "4d", 0, 0.5, 0.25], ["Bi", "4e", 0, 0, 0.3759]], "relaxed_in": "r²SCAN+rVV10", "starting_structure": "a calculated one from the Open Quantum Materials Database"}, "values": {"filled_shells": {"Bi 6s": {"electrons_per_atom": 1.9, "centre_eV": -10.96, "lower_mark_eV": -11.4, "upper_mark_eV": -8.3}, "Bi 6p": {"electrons_per_atom": 4.8, "centre_eV": -2.43, "lower_mark_eV": -4.3, "upper_mark_eV": -0.9}}, "shares_within_0.3_eV_of_the_valence_band_top_percent": {"Bi 6p": 86, "Sr 4d": 6, "Bi 6s": 1, "the rest": 6}, "shares_within_0.3_eV_of_the_conduction_band_bottom_percent": {"Sr 4d": 41, "Bi 6p": 4, "Bi 6s": 3, "the rest": 52}, "shares_of_the_highest_filled_state_percent": {"Bi 6p": 88, "Sr 4d": 8, "the rest": 4}, "shares_of_the_lowest_empty_state_percent": {"Sr 4d": 42, "Bi 6p": 3, "Bi 6s": 3, "the rest": 52}}, "ground_state": {"method": "r²SCAN+rVV10", "program": "our DFT code", "energy_above_hull_meV_per_atom": 95, "magnetic_order": "none"}, "notes_on_the_results": {"notes": ["The rest of the states lies in shells that aren't named, such as most elements' outer s, or in no orbital, as between the atoms. At the conduction-band bottom it is so large that the named shells are a poor description. Most metals' empty p shells aren't projected on, so their neighbours' counts and shares take in part of that weight.", "The remaining notes are on the crystal's structure and ground state.", "The crystal lies 95 meV per atom above another structure of this formula, one from the Materials Project in space group P-3m1."]}, "run_times": {"this_property": ["Our DFT code, r²SCAN+rVV10 single point with density of states, 2 runs (5 atoms, 7×7×7 k-mesh, 13×13×13 k-mesh for the density of states): 9 to 11 s each on 16 vCPUs (AMD EPYC).", "Of these, the runs added for the analysis of the shells (methods run: r²SCAN+rVV10) used 2.9 vCPU-minutes.", "Of these, the runs added for the analysis of the band edges (methods run: r²SCAN+rVV10) used 2.4 vCPU-minutes.", "A calculation may also rest on runs that weren't added for it."]}}